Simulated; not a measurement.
{"formula": "CoZn3", "space_group": "P6_3/mmc", "property": "magnetic ordering temperature, exchange couplings and magnons", "method": {"name": "r²SCAN linear response, with a classical Monte Carlo", "program": "The DFT code and UppASD 6.0.2"}, "notes": ["The spins are turned slightly, with all the electrons free to relax, and the energy is mapped on E = −Σ J e·e over pairs of unit vectors, so a positive J favours parallel spins.", "The model leaves out anisotropy, which can hold a collinear order against a small gain.", "The Curie–Weiss temperature is much rougher than an ordering temperature, and can have the wrong sign where couplings compete.", "A coupling's neighbours are the number of such pairs that an atom of its first site has, on average.", "The remaining notes are on the crystal's structure and ground state.", "r²SCAN puts the magnetic metals Cr, Fe and Co too low in energy beside many of their compounds, so one that has been made can seem unstable, most of all where that element is among its competing phases.", "r²SCAN can give a metal moments that are too large, or that the real one lacks, and can choose the wrong order."], "caution": "Some of these results are doubtful; see the notes after them.", "structure": {"cell": {"a": 5.274, "c": 4.252}, "sites": [["Co", "2c", "1/3", "2/3", 0.25], ["Zn", "6h", 0.8299, 0.6598, 0.25]], "relaxed_in": "r²SCAN", "starting_structure": "a calculated one from the Alexandria database"}, "values": {"neel_temperature_K": null, "mean_field_temperature_K": null, "curie_weiss_temperature_K": 27, "model_keeps_the_order": false, "magnon_bandwidth_meV": null, "mean_spins_with_what_they_induce_μB": {"Co": 1.37}, "chief_couplings": [{"pair": "Co–Co", "distance_Å": 3.71, "neighbours": 3, "spins": "parallel", "J_meV": 17.3}, {"pair": "Co–Co", "distance_Å": 3.71, "neighbours": 3, "spins": "opposed", "J_meV": -14.2}, {"pair": "Co–Co", "distance_Å": 4.25, "neighbours": 2, "spins": "opposed", "J_meV": -10.1}, {"pair": "Co–Co", "distance_Å": 5.27, "neighbours": 6, "spins": "parallel", "J_meV": 7.0}, {"pair": "Co–Co", "distance_Å": 6.45, "neighbours": 3, "spins": "parallel", "J_meV": -1.0}, {"pair": "Co–Co", "distance_Å": 6.45, "neighbours": 3, "spins": "opposed", "J_meV": -0.4}, {"pair": "Co–Co", "distance_Å": 6.77, "neighbours": 12, "spins": "opposed", "J_meV": -1.0}, {"pair": "Co–Co", "distance_Å": 7.07, "neighbours": 3, "spins": "parallel", "J_meV": 4.0}, {"pair": "Co–Co", "distance_Å": 7.07, "neighbours": 3, "spins": "opposed", "J_meV": -0.4}, {"pair": "Co–Co", "distance_Å": 8.5, "neighbours": 2, "spins": "parallel", "J_meV": 2.2}]}, "ground_state": {"method": "r²SCAN", "program": "dft", "energy_above_hull_meV_per_atom": 58, "magnetic_order": "antiferromagnetic"}, "notes_on_the_results": {"notes": ["With all its spins parallel, the crystal lies 67 meV per spin above this order in r²SCAN, which is far more than in the model. So its spins don't follow the model, and none of these values can be relied on.", "In this calculation it is a metal.", "All of one atom's couplings add up to: Co +168 meV. In such a sum each counts as positive where it favours this order. The model fades them out between 12 and 24 Å, and each sum is of the faded ones, though the chief couplings are given whole. Pairs that the crystal's symmetry relates have different couplings in this order, which no Heisenberg model on a rigid lattice would give. One cause may be that the order strains the cell, so that the pairs' lengths differ from those listed by up to 0.17 Å. The couplings are therefore averaged for all but the magnons, and then add up to: Co +73.5 meV. In the model, parallel spins lie 33 meV per spin above this order, with the structure held.", "Cooled in UppASD, the model ends in a spiral or canted state, 0.50 meV per spin below this order. That gain is 1.3% of the cooled state's energy. In that state the Co–Co pairs at 3.71 Å that are parallel in this order have a mean cosine of −0.10, and the Co–Co pairs at 7.07 Å that are opposed in this order have a mean cosine of +0.31.", "In a classical Monte Carlo (UppASD) the cooled state orders at 219 K, against 288 K in mean field. Since that state isn't the collinear order that was calculated, neither of its temperatures is given as a value. Couplings from small turns may not hold so far from the calculated order, so they suggest only that turning some spins would lower it.", "The response is on a k-mesh of 450 points, with a smearing of 0.1 eV.", "A metal's distant couplings converge slowly. In our test on 142 metals of up to 16 atoms, by the force theorem, a k-mesh 1.5 times as fine, with the couplings faded out by 36 Å, changed the mean-field temperature by a median 1%. It changed those stiffnesses and magnon speeds that we would give as values by a median 3%, and one in ten by over 14%, and it reversed the order's stability against small turns in 9 of the metals.", "The remaining notes are on the crystal's structure and ground state.", "Another structure of this formula, one from the Materials Project in space group I4/mmm, lies 24 meV per atom below the crystal.", "In its magnetic order, a distortion shifts atoms by up to 0.09 Å, which is averaged out in the structure that is given."]}, "run_times": {"this_property": ["r²SCAN single point (16 atoms, 100 k-points, spin-polarised, light settings): 16 s on 4 vCPUs (Intel Xeon).", "r²SCAN single point with exchange couplings (16 atoms, 450 k-points, spin-polarised): 12 min on 8 vCPUs (Intel Xeon).", "UppASD, classical Heisenberg Monte Carlo temperature scan with the model's ground state and spin waves (4 spins and 2,270 couplings per cell, supercells of some thousands of spins): 10 min on 4 vCPUs (AMD EPYC).", "Together these used 2.3 vCPU-hours."]}}